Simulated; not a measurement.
{"step": "SiF* + H* → HF* + Si*", "face": "Mo(111)", "about": "Part of a network of reactions for the thermal atomic layer deposition of Mo on itself. The slab was cut from the crystal at rev-vdW-DF2's lattice (a = 3.149 Å), and is 9.7 Å thick, with its lowest 50% of atoms held. In rev-vdW-DF2 its surface energy is 8% above that of the lowest face that was tried, (110). In rev-vdW-DF2's tests of this slab with Cl, CO and an adatom, a finer k-mesh than the energies' moved an energy of adsorption by up to 0.03 eV (1.5%), a wider cell (where the site was the same) by 0.010 eV (0.6%), and more held layers by 0.06 eV (3.7%), where the percentages are of those energies' mean size.", "method": "Plane-wave PAW DFT in our DFT code. rev-vdW-DF2 made the structures and vibrations, from starts that learned potentials proposed, and r²SCAN+rVV10, optB88-vdW and RPBE are single points on those structures. optB88-vdW is close kin to rev-vdW-DF2, so their agreement shows little, and RPBE has no dispersion, so it binds large fragments too weakly. A star marks what is adsorbed. Each fragment is alone in its cell on a clean face, where a film that grows is crowded and rough. Energies are electronic, with no zero-point energy unless they say so. The slab is Mo84, with its lowest 42 atoms held, in a cell of 1.20 nm² by 25 Å, with a dipole correction. Its k-mesh is 2×2 shifted for structures and 3×3 shifted for energies, which are extrapolated from a Gaussian smearing of 0.2 eV. Each energy had a search for lower electronic states. rev-vdW-DF2's also tested for a magnet, and the other methods have spin only where it found one. Reactants and products are each at their lowest found, and apart, from runs that aren't among those timed here.", "search": "The learned potential PET-MAD began 36 scans and 80 guesses with the bonds half made, and refined the lowest.", "known_errors": ["Against 9 binding energies of H, O and small molecules on Ru, Rh and Ir, derived from measurements, the mean absolute error was 0.33 eV (29% of the mean size) in rev-vdW-DF2, 0.49 (43%) in r²SCAN+rVV10, 0.33 (29%) in optB88-vdW and 0.29 (25%) in RPBE. In rev-vdW-DF2, all of them were too strong. RPBE's error is mostly that of NH₃ and two alkanes, which it binds too weakly or not at all. In rev-vdW-DF2, 7 differences between them of over 0.2 eV (0.61 on average) were 25% off, and 100% had the right sign. So rev-vdW-DF2 missed our pass mark (0.2 eV and 25%, with differences under 50% off and 85% right in sign). Trends between faces are barely tested. No measured case had a halogen, a precursor or a large ligand, or was on Mo or a compound.", "A random 162 steps were searched again on PET-MAD alone, about three times as hard and from another seed. In rev-vdW-DF2 its top was over 0.1 eV lower (about 14% of a typical barrier) in 24, and that much higher in 11. Only 10 of the lower ones were converged saddles that lead to the products, and those were at most 0.5 eV lower.", "As a test of the program alone, VASP made r²SCAN+rVV10 single points on the same structures for 1099 steps of smaller fragments without spin. Its barriers differed from our DFT code's by a mean 0.004 eV (0.6% of their mean size), and by at most 0.03."], "outcome": "Its barrier is unknown, which doesn't show that the step is slow. The search with the potential found no path from these reactants to these products.", "reaction_energy_eV": {"rev-vdW-DF2": 1.03, "r²SCAN+rVV10": 1.07, "optB88-vdW": 1.09, "RPBE": 1.03, "range": "0.06 eV, 6% of their mean size (0.06 eV without RPBE)", "signs": "agree"}, "run_times": ["a search for a fragment's poses with the learned potential PET-MAD (86 atoms): 444 s on 16 vCPUs (Intel Xeon).", "a search for a step's saddles with the learned potential PET-MAD (87 atoms): 3,145 s on 16 vCPUs (AMD EPYC)."]}